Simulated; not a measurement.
{"formula": "ZrSeS", "space_group": "P3m1", "property": "relaxed structure and ground state", "method": {"name": "PBE0", "program": "dft", "in_general": "The crystal is relaxed with density functional theory in a plane-wave PAW code, using PBE0, a hybrid functional with a quarter of exact exchange, with spin. DFT starts from a learned potential's guess (PET-MAD or PET-OMat) where that lies near the starting structure, and from the starting structure too where the guess goes far. A few collinear magnetic orders are tried wherever a moment survives, and the relaxation keeps the starting symmetry unless such an order lowers it. All this is at 0 K, for perfectly ordered crystals, without zero-point energy, spin–orbit coupling, a Hubbard U or long-range dispersion forces. Here r²SCAN relaxes each crystal first and searches its magnetic orders. PBE0 then relaxes it again on a coarser k-mesh, and its energy is corrected to the usual mesh by the change that r²SCAN shows between the two. In HSE06, where we tested it, that leaves an error of about 2 meV per atom in an insulator, and up to 20 in a metal. Where both functionals give a crystal no moments and a gap of over 0.15 eV, and r²SCAN shows that the coarser mesh displaces its structure, that is corrected in the same way.", "caveats": ["PBE0 is meant for wide gaps. In our tests, those that it put under 5 eV were 0.5 eV too wide on average, though ZnO's and AgCl's were a little too narrow.", "Real crystals have S and Se mixed at random. This is an ordered model, with S on one side of each layer and Se on the other."]}, "values": {"volume_Å3_per_atom": 27.1, "density_g_per_cm3": 4.13, "formation_energy_eV_per_atom": -1.663, "band_gap_eV": 2.06, "least_direct_gap_eV": 2.72, "magnetic_order": "none"}, "structure": {"cell": {"a": 3.733, "c": 6.737}, "sites": [["Zr", "1a", 0, 0, 0], ["Se", "1b", "1/3", "2/3", 0.2396], ["S", "1c", "2/3", "1/3", 0.7952]], "relaxed_in": "PBE0", "starting_structure": "a calculated one from the Materials Project", "before_relaxation": {"space_group": "P3m1", "cell": {"a": 3.75, "c": 6.235}, "sites": [["Zr", "1a", 0, 0, 0], ["Se", "1b", "1/3", "2/3", 0.2591], ["S", "1c", "2/3", "1/3", 0.7784]]}}, "notes_on_the_results": {"notes": ["Relaxed ZrSeS: space group P3m1, 3 atoms in the primitive cell, 27.10 Å³ per atom, 4.13 g/cm³", "Neighbours: Zr has 3 S at 2.56 Å and 3 Se at 2.69 Å [ZrS₃Se₃ octahedron]. Se has 3 Zr at 2.69 Å. S has 3 Zr at 2.56 Å. The shortest Zr–Zr distance is 3.73 Å.", "The strongest bonds, judged by their lengths, form layers, and the shortest contact between those is Se–S at 4.32 Å.", "Formation energy: −1.663 eV per atom, from hcp Zr (space group P6_3/mmc), trigonal Se (space group P3_121) and orthorhombic S₈ (space group Fddd).", "Magnetism: no moments.", "r²SCAN had relaxed the crystal to 25.45 Å³ per atom.", "Band gap (PBE0): 2.06 eV, indirect, from Γ to L. The least direct gap is 2.72 eV, at Γ. On this structure r²SCAN's gap is 1.01 eV, and its least direct gap is 1.58 eV. PBE0 is meant for wide gaps. In our tests, those that it put under 5 eV were 0.5 eV too wide on average, though ZnO's and AgCl's were a little too narrow."]}, "run_times": {"this_calculation": ["r²SCAN single point, 5 runs (3 atoms): from 3 s (75 k-points) to 6 s (576 k-points) on 4 vCPUs (AMD EPYC), summing to 25 s.", "r²SCAN relaxation, 4 runs (3 atoms): from 4 s (75 k-points, 5 steps) to 13 s (576 k-points, 8 steps) on 4 vCPUs (AMD EPYC), summing to 34 s.", "PBE0 relaxation, 2 runs (3 atoms, 75 k-points): 9 s (2 steps) and 13 s (7 steps) on 16 vCPUs.", "PBE0 single point (3 atoms, 75 k-points): 5 s on 16 vCPUs (AMD EPYC).", "r²SCAN single point with band energies, 3 runs (3 atoms, 144 k-points): from 4 s (bands at 26 k-points) to 6 s (bands at 110 k-points) on 4 vCPUs (AMD EPYC), summing to 14 s.", "PBE0 single point with band energies (3 atoms, 196 k-points, bands at 1 k-point): 12 s on 16 vCPUs (AMD EPYC).", "Together these used 15 vCPU-minutes."]}}